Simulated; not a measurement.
{"formula": "Hg4Te3Se", "space_group": "Pmn2_1", "property": "Seebeck coefficient against doping and temperature", "of": {"carriers": "electrons"}, "method": {"name": "Boltzmann equation at a constant relaxation time, on HSE06's bands with spin–orbit coupling, as our own script fitted them to its levels and r²SCAN's", "program": "The DFT code and BoltzTraP2 26.3.1", "known_error": "In our tests on five undoped semimetals at 300 K, it had the wrong sign in two, and missed the measured coefficients by 8 to 79 μV/K, while it gave another, Fe₂VAl, a false gap of about 1 eV. In later tests with the DFT code on ScAs and WSi₂, whose bands overlap by over 1 eV, it had the right signs, and missed their small coefficients by up to 7 μV/K. In our tests on 16 doped crystals with gaps under 1 eV in r²SCAN, it missed 66 measured coefficients by 20 μV/K in the median, and nine in ten by under 70. Our checks add no k-points between the lines that a note describes, so a value can occasionally be off by several times what they show, above all where many bands cross near an edge, as in a supercell."}, "notes": ["The undoped values hang on the gap, and the coefficient above all on the assumption that electrons and holes have the same relaxation time.", "Each mass is that of one parabolic band with as many electrons and the same conductivity or Seebeck coefficient. Those are of the electrons alone, and count the undoped crystal's own among them.", "The values without an axis are for grains of all orientations side by side.", "While one sign of carrier conducts, the coefficient depends on how the relaxation time changes with energy, and not on its length. The second set of values has scattering in proportion to the density of states, which in doped crystals missed measurements by more, nearly always falling short, and sometimes had the wrong sign.", "Doping only moves the Fermi level in the static crystal's bands, which is crude at 10²¹ per cm³. Phonon drag and polarons are left out, and whether the crystal can be so doped or so heated isn't calculated."], "caution": "Some of these results are doubtful; see the notes after them.", "structure": {"cell": {"a": 9.084, "b": 7.853, "c": 7.461}, "sites": [["Hg", "2a", 0, 0.1489, 0], ["Hg", "2a", 0, 0.8268, 0.4817], ["Hg", "4b", 0.2422, 0.6688, 0.006], ["Te", "2a", 0, 0.1616, 0.6225], ["Te", "4b", 0.2481, 0.3293, 0.1262], ["Se", "2a", 0, 0.8292, 0.1235]], "relaxed_in": "r²SCAN+rVV10", "starting_structure": "a calculated one from the Alexandria database"}, "values": {"net_doping_per_cm3": [1e+18, 1e+19, 1e+20, 1e+21], "seebeck_coefficient_microvolt_per_K": {"300 K": [null, -45, null, null], "600 K": [-83, -83, null, null], "900 K": [-75, -92, null, null]}, "seebeck_coefficient_with_scattering_by_density_of_states_microvolt_per_K": {"300 K": [null, -13, null, null], "600 K": [null, null, null, null], "900 K": [null, null, null, null]}, "seebeck_coefficient_by_axis_microvolt_per_K": {"a": {"300 K": [null, -42, null, null], "600 K": [null, null, null, null], "900 K": [-65, -85, null, null]}, "b": {"300 K": [null, -43, null, null], "600 K": [-78, -80, null, null], "900 K": [-70, -88, null, null]}, "c": {"300 K": [null, -49, null, null], "600 K": [-102, -90, null, null], "900 K": [-92, -103, null, null]}}, "conductivity_over_relaxation_time_1e18_per_ohm_m_s": {"300 K": [null, 3.1, null, null], "600 K": [1.5, 3.0, null, null], "900 K": [2.6, 3.5, null, null]}, "conductivity_over_relaxation_time_by_axis_1e18_per_ohm_m_s": {"a": {"300 K": [null, 3.1, null, null], "600 K": [null, 3.1, null, null], "900 K": [2.7, 3.6, null, null]}, "b": {"300 K": [0.66, 3.0, null, null], "600 K": [1.5, 3.0, null, null], "900 K": [2.6, 3.5, null, null]}, "c": {"300 K": [0.49, 3.0, null, null], "600 K": [1.3, 3.0, null, null], "900 K": [2.5, 3.5, null, null]}}, "undoped_seebeck_coefficient_microvolt_per_K": {"300 K": null, "600 K": -75, "900 K": -72}, "undoped_seebeck_coefficient_with_scattering_by_density_of_states_microvolt_per_K": {"300 K": null, "600 K": null, "900 K": null}, "undoped_seebeck_coefficient_by_axis_microvolt_per_K": {"a": {"300 K": null, "600 K": null, "900 K": -61}, "b": {"300 K": -69, "600 K": -70, "900 K": -66}, "c": {"300 K": null, "600 K": -96, "900 K": -89}}, "undoped_conductivity_over_relaxation_time_1e18_per_ohm_m_s": {"300 K": null, "600 K": 1.4, "900 K": 2.5}, "undoped_conductivity_over_relaxation_time_by_axis_1e18_per_ohm_m_s": {"a": {"300 K": null, "600 K": null, "900 K": 2.7}, "b": {"300 K": 0.5, "600 K": 1.4, "900 K": 2.6}, "c": {"300 K": null, "600 K": 1.2, "900 K": 2.4}}, "undoped_carriers_of_each_sign_per_cm3": {"300 K": 9.4e+17, "600 K": 3.6e+18, "900 K": 7.9e+18}, "fermi_level_above_the_conduction_band_bottom_eV": {"300 K": [0.05, 0.21, null, null], "600 K": [0.1, 0.2, null, null], "900 K": [0.15, 0.21, null, null]}, "conductivity_mass_in_electron_masses": {"300 K": [null, 0.092, null, null], "600 K": [0.084, 0.098, null, null], "900 K": [0.1, 0.11, null, null]}, "seebeck_mass_in_electron_masses": {"300 K": [null, 0.069, null, null], "600 K": [0.068, 0.073, null, null], "900 K": [0.076, 0.079, null, null]}, "highest_power_factor_over_relaxation_time_1e10_W_per_m_K2_s": {"300 K": null, "600 K": 2.1, "900 K": 4.0}, "doping_at_that_power_factor_per_cm3": {"300 K": null, "600 K": 1e+19, "900 K": 4e+19}, "seebeck_coefficient_at_that_power_factor_microvolt_per_K": {"300 K": null, "600 K": -79, "900 K": -74}, "gap_of_these_bands_eV": 0.0}, "ground_state": {"method": "r²SCAN+rVV10", "program": "dft", "energy_above_hull_meV_per_atom": 16, "magnetic_order": "none"}, "notes_on_the_results": {"notes": ["The bands are r²SCAN's, corrected by a fit to HSE06's own levels at 47 k-points. Near the edges the fit misses a point that is left out of it by about 18 meV, on average.", "The bands have next to no gap or overlap, against next to no gap or overlap in r²SCAN with spin–orbit coupling. A narrow gap or an overlap can change much with the method, and these results with it. HSE06 was made self-consistent on a thin k-mesh, which can widen a narrow gap by about 0.05 eV.", "Within 0.3 eV of their bottom, the conduction bands have minima at Γ (one valley).", "The sums count the calculated bands' states within 1.2 eV of the band edges, with BoltzTraP2's limit on the Fermi function's argument (fd._FD_XMAX) set to 60. For the second set, our script finds the mean squared velocity at each energy in bins of 0.005 meV, on up to eight randomly shifted k-meshes.", "BoltzTraP2 interpolated the bands from 412 k-points that symmetry leaves distinct, and misses further points near the edges by about 2 meV. The crystal's lattice planes lie up to 9.1 Å apart, so each k-point near a band edge was put on a line of 12 across the zone, at right angles to those planes. As a check, the sums were repeated with lines of half as many, and with a Fourier series that is smoother from one line to the next, and on a coarser mesh of the interpolated bands, each time with other random shifts. That changes the given tables of Seebeck coefficients and conductivities by 5% or less, with a coefficient's size taken as at least 86 μV/K and at most 500. Any that it changes by over 5%, or doesn't give, is null, as is an axis's coefficient wherever its conductivity is. So is any mass or power factor that rests on one, or itself changes by over 10%, or whose best doping isn't settled.", "If the real crystal has a gap, even HSE06 may leave it too narrow or closed, since the structure was relaxed without one, which can move the bonds that set it.", "The undoped crystal's own electrons and holes change the coefficient by 10 μV/K or more up to 10¹⁸ per cm³ at 300 K, up to 10¹⁸ at 600 K and up to 10¹⁹ at 900 K, and the second set's often at heavier doping and lower temperature too. Those values hang on the gap, and on giving electrons and holes the same relaxation time.", "A Seebeck coefficient is also null where the Fermi level would lie over 0.5 eV beyond the gap, which wasn't calculated.", "The highest power factor is sought among the dopings of 10¹⁷ to 10²¹ per cm³ that give the coefficient the carriers' own sign, and leave the Fermi level within 0.5 eV of the gap. At 600 and 900 K its coefficient is under 100 μV/K in size, so the carriers' own conduction of heat would leave a poor thermoelectric.", "The remaining notes are on the crystal's structure and ground state.", "The ground state's bands, in r²SCAN+rVV10, touch or overlap only slightly, and that functional can close a real gap."]}, "run_times": {"this_property": ["r²SCAN single point (16 atoms, 3×3×3 k-mesh): 21 s on 4 vCPUs (AMD EPYC).", "r²SCAN single point (16 atoms, 160 k-points): 29 s on 16 vCPUs (AMD EPYC).", "r²SCAN single point with band energies, 3 runs (16 atoms, 96 k-points): from 16 s (bands at 7 k-points) to 47 s (bands at 114 k-points) on 16 vCPUs (AMD EPYC), summing to 83 s.", "r²SCAN+SOC single point with band energies, 5 runs (16 atoms, 96 k-points): from 72 s (bands at 5 k-points) to 2.6 min (bands at 58 k-points) on 16 vCPUs (AMD EPYC), summing to 8.7 min.", "Gaussian-process model of a hybrid's correction to the bands, 4 runs: 2 s each on 4 vCPUs (AMD EPYC), summing to 8 s.", "HSE06+SOC single point with band energies, 7 runs (16 atoms, 8 k-points, bands at 6 k-points, light settings): 3.4 to 5.1 min each on 32 vCPUs (AMD EPYC), summing to 28 min.", "r²SCAN+SOC single point with band energies, 6 runs (16 atoms, 96 k-points): from 2.3 min to 6.5 min (both of those: bands at 50 k-points) on 16 vCPUs (Intel Xeon), summing to 26 min.", "BoltzTraP2, band interpolation and Boltzmann transport, 4 runs (16 atoms, 12 bands): from 9 s to 22 s (both of those: 412 irreducible k-points) on 4 vCPUs (AMD EPYC), summing to 55 s.", "BoltzTraP2, band interpolation and search for valleys (16 atoms, 12 bands, 117 irreducible k-points): 3 s on 4 vCPUs (AMD EPYC).", "Together these used 25 vCPU-hours."]}}